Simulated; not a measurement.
{"formula": "Pd14CuSn", "space_group": "Amm2", "property": "orbital make-up of the electronic states", "method": {"name": "r²SCAN, with Löwdin's projections of the states", "program": "our DFT code", "known_error": "In our tests on 61 crystals, our DFT code and VASP agreed within 0.05 eV on a centre and 1 point on a share nine times in ten, but another choice of orbitals often changes a share by 10 to 60% of itself, and typically moves a centre by 0.1 eV, or by 0.3 for an early metal's d and 0.7 for a metal's p."}, "notes": ["Our DFT code projects the states on free atoms' orbitals, made orthogonal by Löwdin's method, and our own script averages over energy, so counts and shares are approximate.", "A shell's centre is the mean energy of the middle 80% of its filled states, over all its element's atoms, and its marks are the means around their 10% and 90% points. Its count includes its share of the bonds, so a formally empty shell has one too.", "Energies are from the Fermi level, and states are counted down to −12 eV, or −17 for Sn 5s and Sn 5p. A shell may have gaps between its marks, so its centre is a mean and needn't be a level. Weight in a distant band can pull a mark far out, and the centre too.", "Densities of states are of both spins, and are converged to about 5%, except beside narrow peaks and in dips. Those at the Fermi level are averaged over about 0.1 eV, so beside a steep edge they take in its tail.", "The rest of the states lies in shells that aren't named, such as most elements' outer s, or in no orbital, as between the atoms. Most metals' empty p shells aren't projected on, so their neighbours' counts and shares take in part of that weight.", "These states are calculated without spin–orbit coupling, which would split Sn 5p."], "caution": "The crystal's structure or ground state is in some doubt; see the notes after the results.", "structure": {"cell": {"a": 9.058, "b": 5.582, "c": 9.516}, "sites": [["Pd", "2a", 0, 0, 0.0005], ["Pd", "2a", 0, 0, 0.5], ["Pd", "4c", 0.2481, 0, 0.6698], ["Pd", "4c", 0.251, 0, 0.171], ["Pd", "4d", 0, 0.249, 0.2509], ["Pd", "4e", 0.5, 0.2501, 0.5942], ["Pd", "8f", 0.2552, 0.2477, 0.4192], ["Cu", "2b", 0.5, 0, 0.3411], ["Sn", "2b", 0.5, 0, 0.8419]], "relaxed_in": "r²SCAN", "starting_structure": "a calculated one from the Alexandria database"}, "values": {"filled_shells": {"Pd 4d": {"electrons_per_atom": 9.3, "centre_eV": -2.52, "lower_mark_eV": -4.6, "upper_mark_eV": -0.5}, "Cu 3d": {"electrons_per_atom": 9.8, "centre_eV": -2.2, "lower_mark_eV": -3.7, "upper_mark_eV": -0.9}, "Sn 5s": {"electrons_per_atom": 1.3, "centre_eV": -8.3, "lower_mark_eV": -9.4, "upper_mark_eV": -2.0}, "Sn 5p": {"electrons_per_atom": 2.5, "centre_eV": -4.35, "lower_mark_eV": -5.9, "upper_mark_eV": -1.4}}, "states_at_the_fermi_level_per_eV_per_atom": 1.15, "mean_states_per_eV_per_atom_in_ranges_from_the_fermi_level": {"−1.5 to 0 eV": 1.72, "−0.3 to 0 eV": 1.6, "0 to 0.3 eV": 0.82, "0 to 1.5 eV": 0.4}, "shares_at_the_fermi_level_percent": {"Pd 4d": 92, "Sn 5p": 1, "Cu 3d": 1, "Sn 5s": 1, "the rest": 6}, "states_at_the_fermi_level_per_eV_per_atom_of_its_element": {"Pd 4d": 1.2, "Cu 3d": 0.15, "Sn 5s": 0.11, "Sn 5p": 0.26}}, "ground_state": {"method": "r²SCAN", "program": "our DFT code", "energy_above_hull_meV_per_atom": 32, "magnetic_order": "ferromagnetic", "kind_of_order_is_decided_in_this_method": false}, "notes_on_the_results": {"notes": ["Within 1.5 eV of the Fermi level the density of states, per eV and atom and averaged over about 0.1 eV, is highest (1.96) at −0.35 eV. Within 1.5 eV of the Fermi level it is lowest (0.25) at +1.40 eV.", "The remaining notes are on the crystal's structure and ground state.", "The magnetic order is undecided, since the lowest states are too close to rank with confidence. DFT often gives a metal weak moments that the real one lacks, so this one's may not be real."]}, "run_times": {"this_property": ["Our DFT code, r²SCAN single point with density of states (16 atoms, 256 k-points, 1,568-point k-mesh for the density of states, spin-polarised): 6.4 min on 16 vCPUs (Intel Xeon)."]}}